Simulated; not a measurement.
{"material": "P4/mbm V₃B₂(100) on P-3m1 Sb₂Te(0001)", "family": "joints between two conductors", "design": {"substrate": "Sb2Te", "film": "V3B2", "fit": 1}, "method": "One abrupt interface between two stoichiometric slabs in vacuum, at 0 K, with the film strained to the substrate. Indices are on the axes of each space group's standard setting. Each crystal was relaxed beforehand in r²SCAN+rVV10 in VASP. The learned potential PET-MAD ranked its faces and endings, and with D3 chose the arrangement, and but for magnetic metals and some other magnets set the film's thinning and inner displacements and each slab's far face, which DFT holds as they are. r²SCAN+rVV10 in our DFT code (PAW, 480 eV, dipole correction) relaxed up to 6 Å on each side of the interface, and the same atoms of each slab alone, for up to three pairs of endings. The values are those of the pair with the highest work of separation less the cost of its two cuts, which is the potential's less what the bare slabs gain in DFT.", "check_against_measurements": {"summary": "The works were compared with published values for 30 pairs. The 6 pairs of solid elements, whose values rest on estimated surface energies, were 0.27 J/m² off (root mean square), but the 24 of a metal on a carbide, nitride or boride, mostly measured as liquid drops and then raised by 28% (the median by which the solid metals' calculated surface energies exceed their liquids' measured surface tensions), were 1.3 J/m² too high on average, and their differences hardly beat predicting none (1.15 against 1.26 J/m²). The work functions of 41 faces, nearly all of elements, were 0.31 eV off, and 0.11 eV too low on average. Works between other compounds, and the distance, are unchecked. About a fifth of the library was added after this comparison: most of its magnets, ordered alloys and semimetals, every crystal of over 24 atoms, and those with Pr, Nd or a noble gas.", "properties": {"work of separation": {"bar": "missed, with an error in a change of 1.18 J/m², against a bar of 0.45 and 1.44 for predicting no change", "least_change_taken_as_resolved": "1.45 J/m²"}, "contact potential": {"bar": "missed, with an error in a change of 0.41 eV, against a bar of 0.30 and 0.82 for predicting no change", "least_change_taken_as_resolved": "0.45 eV"}}}, "warnings": ["Nothing tests how far the two crystals would react in time, or whether this interface could be grown. Other faces, endings or oxygen contents can give very different values."], "caution": "Some of these results are doubtful; see the notes after them.", "substrate": {"formula": "Sb2Te", "space_group": "P-3m1", "lattice_lengths_A": [4.316, 4.316, 17.768], "face": "(0001)", "cells_in_the_ending": 1, "outer_planes_before_relaxing": "Sb, Sb at 1.5 Å", "on_the_relaxed_bare_face": "each element's outermost atom lies at a depth of 0.0 Å for Sb and 7.9 Å for Te", "bare_work_function_eV": 4.35}, "film": {"formula": "V3B2", "space_group": "P4/mbm", "lattice_lengths_A": [5.698, 5.698, 3.003], "face": "(100)", "cells_in_the_ending": 1, "outer_planes_before_relaxing": "V, B at 0.6 Å, V at 1.0 Å, V at 1.8 Å", "on_the_relaxed_bare_face": "each element's outermost atom lies at a depth of 0.0 Å for V and 0.7 Å for B", "note": "The lattice lengths are the unstrained crystal's, and the bare levels the strained film's.", "bare_work_function_eV": 3.6}, "fit": "9 cells of V₃B₂(100) on 9 of Sb₂Te(0001), with [021] along [5-4-10], in 145.2 Å² and 261 atoms; the film is strained by −2.5% and −3.2% in the plane and +1.3% along its normal", "values": {"work_of_separation_J_per_m2": 2.33, "shortest_distance_across_A": 2.24, "contact_potential_eV": -0.75}, "standard_errors": {"contact_potential_eV": 0.09}, "definitions": {"work_of_separation_J_per_m2": "The energy to part the interface into two relaxed slabs, with the film still strained.", "shortest_distance_across_A": "The shortest distance between an atom of the substrate and one of the film.", "contact_potential_eV": "The film's work function less the substrate's, on the bare faces that join.", "standard_errors": "Rough allowances for tied endings, a field in a slab, charge in r²SCAN's bands or a semimetal's gap on the k-mesh. They aren't statistical, and leave out the method's own error."}, "search": ["the learned potential PET-MAD, with D3's dispersion, relaxed 96 placings of 6 pairs of endings, and has a work of separation of 2.58 J/m² for this one", "Sb₂Te ends, before relaxing and in one cell of its face, in Sb, Sb at 1.5 Å", "V₃B₂ ends, before relaxing and in one cell of its face, in V, B at 0.6 Å, V at 1.0 Å, V at 1.8 Å"], "other_endings": ["in the same DFT with V₃B₂ ending in V, B at 0.4 Å, V at 1.0 Å, B at 1.6 Å, which ranks 0.24 J/m² behind: contact potential −0.16 eV and work of separation 2.22 J/m², with a bare work function of 4.19 eV for V₃B₂ and B–Sb nearest across (its joined cell's furthest atom, of Sb, moved 2.53 Å; less sure, for a rearranged joined cell)", "in the same DFT with Sb₂Te ending in Te, Sb at 1.7 Å, which ranks 0.28 J/m² behind: contact potential −0.80 eV and work of separation 2.05 J/m², with a bare work function of 4.40 eV for Sb₂Te and B–Te nearest across (its joined cell's furthest atom, of Sb, moved 2.35 Å; less sure, for a rearranged joined cell and the start of a reaction or of mixing)"], "bonding": "shortest distance across 2.24 Å (B–Sb, the film's atom first); contacts within 1.17 times their covalent radii and 0.7 Å of both atoms' shortest: B–Sb 7.6 per nm² at 2.24–2.44 Å, V–Sb 27.6 per nm² at 2.60–3.31 Å", "structure": {"cell_A": [[-2.158, 11.213, 0.0], [-12.947, 0.0, 0.0], [0.0, 0.0, 40.96]], "symbols": "Te Sb Te Sb Te Sb Sb Sb Sb Te Sb Te Sb Te Sb Sb Sb Sb Te Sb Te Sb Te Sb Sb Sb Sb Te Sb Te Sb Te Sb Sb Sb Sb Te Sb Te Sb Te Sb Sb Sb Sb Te Sb Te Sb Te Sb Sb Sb Sb Te Sb Te Sb Te Sb Sb Sb Sb Te Sb Te Sb Te Sb Sb Sb Sb Te Sb Te Sb Te Sb Sb Sb Sb B V V B V B V V B V B V V B V B V V B V B V V B V B V V B V B V V B V B V V B V B V V B V B V V B V B V V B V B V V B V B V V B V B V V B V B V V B V B V V B V B V V B V B V V B V B V V B V B V V B V B V V B V B V V B V B V V B V B V V B V B V V B V B V V B V B V V B V B V V B V B V V B V B V V B V B V V B V B V V B V B V V B V B V V B V B V V B V B V V B V", "substrate_atoms": 81, "positions_from_the_learned_potential_A": [[-8.63, 2.49, 6.6], [-6.47, 1.25, 8.28], [-8.63, 0.0, 10.24], [-8.63, 2.49, 12.16], [-6.47, 1.25, 13.85], [-8.63, -0.0, 16.41], [-8.56, 2.52, 18.03], [-6.2, 1.15, 19.98], [-8.21, 1.01, 22.63], [-10.79, 6.23, 6.6], [-8.63, 4.99, 8.28], [-10.79, 3.74, 10.24], [-10.79, 6.23, 12.16], [-8.63, 4.98, 13.85], [-10.79, 3.74, 16.41], [-10.78, 6.22, 17.94], [-8.6, 5.08, 20.18], [-10.84, 4.77, 22.44], [-12.95, 9.97, 6.6], [-10.78, 8.73, 8.28], [-12.95, 7.48, 10.24], [-12.95, 9.97, 12.16], [-10.79, 8.72, 13.85], [-12.95, 7.48, 16.41], [-12.96, 9.97, 17.88], [-9.18, 9.69, 21.65], [-12.0, 8.2, 21.51], [-4.32, 2.49, 6.6], [-2.15, 1.25, 8.28], [-4.32, 0.0, 10.24], [-4.32, 2.49, 12.16], [-2.16, 1.25, 13.85], [-4.32, -0.0, 16.41], [-4.36, 2.45, 17.93], [-1.43, 0.03, 21.04], [-4.2, 1.26, 22.4], [-6.47, 6.23, 6.6], [-4.31, 4.99, 8.28], [-6.47, 3.74, 10.24], [-6.47, 6.23, 12.16], [-4.32, 4.98, 13.85], [-6.47, 3.74, 16.41], [-6.54, 6.21, 17.98], [-4.24, 5.62, 21.38], [-6.48, 3.64, 21.33], [-8.63, 9.97, 6.6], [-6.47, 8.73, 8.28], [-8.63, 7.48, 10.24], [-8.63, 9.97, 12.16], [-6.47, 8.72, 13.85], [-8.63, 7.48, 16.41], [-8.63, 9.98, 17.88], [-5.98, 9.17, 21.2], [-7.89, 6.84, 22.67], [-12.95, 2.49, 6.6], [-10.78, 1.25, 8.28], [-12.95, 0.0, 10.24], [-12.95, 2.49, 12.16], [-10.79, 1.25, 13.85], [0.0, 0.0, 16.41], [-12.96, 2.51, 17.93], [-12.11, 2.29, 21.43], [-13.26, 10.68, 22.65], [-2.16, 6.23, 6.6], [-12.94, 4.99, 8.28], [-2.16, 3.74, 10.24], [-2.16, 6.23, 12.16], [-12.95, 4.98, 13.85], [-2.16, 3.74, 16.41], [-2.18, 6.26, 17.94], [-13.75, 5.77, 21.2], [-1.78, 3.09, 22.34], [-4.32, 9.97, 6.6], [-2.15, 8.73, 8.28], [-4.32, 7.48, 10.24], [-4.32, 9.97, 12.16], [-2.16, 8.72, 13.85], [-4.32, 7.48, 16.41], [-4.24, 9.88, 17.95], [-1.95, 9.02, 20.0], [-3.27, 8.11, 22.47], [-6.13, 6.37, 34.36], [-8.09, 7.09, 34.11], [-6.9, 4.61, 33.38], [-7.28, 8.77, 32.94], [-6.37, 6.86, 32.28], [-5.44, 4.93, 31.71], [-8.46, 7.84, 31.27], [-7.25, 5.34, 30.46], [-6.63, 7.42, 30.07], [-5.17, 4.37, 29.44], [-6.1, 6.31, 28.8], [-8.12, 7.15, 28.42], [-6.91, 4.65, 27.62], [-7.31, 8.81, 27.2], [-6.35, 6.86, 26.59], [-5.42, 4.95, 25.93], [-8.45, 7.86, 25.53], [-7.22, 5.36, 24.84], [-6.58, 7.46, 24.5], [-5.15, 4.3, 23.64], [-6.37, 0.14, 34.36], [-8.33, 0.86, 34.11], [-9.3, 9.6, 33.38], [-7.52, 2.54, 32.94], [-6.61, 0.63, 32.28], [-7.83, 9.92, 31.71], [-8.7, 1.62, 31.27], [-9.65, 10.32, 30.46], [-6.87, 1.19, 30.07], [-7.57, 9.36, 29.44], [-6.35, 0.08, 28.79], [-8.37, 0.91, 28.41], [-9.32, 9.64, 27.56], [-7.55, 2.57, 27.22], [-6.63, 0.63, 26.56], [-7.84, 9.92, 25.89], [-8.71, 1.64, 25.52], [-9.62, 10.34, 24.62], [-6.83, 1.3, 24.44], [-7.36, 9.37, 23.59], [-8.77, 5.13, 34.36], [-10.73, 5.85, 34.11], [-9.54, 3.37, 33.38], [-9.92, 7.52, 32.94], [-9.0, 5.62, 32.28], [-8.07, 3.69, 31.71], [-11.1, 6.6, 31.27], [-9.89, 4.09, 30.46], [-9.27, 6.17, 30.07], [-7.81, 3.13, 29.44], [-8.74, 5.06, 28.8], [-10.76, 5.9, 28.42], [-9.56, 3.39, 27.61], [-9.93, 7.58, 27.19], [-8.99, 5.63, 26.59], [-8.08, 3.7, 25.96], [-11.08, 6.62, 25.57], [-9.9, 4.09, 24.87], [-9.28, 6.15, 24.44], [-7.85, 3.38, 23.68], [-11.17, 10.11, 34.36], [-13.13, 10.83, 34.11], [-11.94, 8.35, 33.38], [-10.16, 1.3, 32.94], [-11.4, 10.6, 32.28], [-10.47, 8.67, 31.71], [-11.34, 0.37, 31.27], [-12.29, 9.07, 30.46], [-11.67, 11.16, 30.07], [-10.2, 8.11, 29.44], [-11.14, 10.05, 28.78], [-13.16, 10.88, 28.41], [-11.95, 8.4, 27.57], [-10.18, 1.31, 27.18], [-11.41, 10.6, 26.52], [-10.47, 8.69, 25.86], [-11.36, 0.38, 25.5], [-12.3, 9.04, 24.65], [-11.69, 11.18, 24.38], [-10.19, 8.02, 23.61], [-11.41, 3.88, 34.36], [-13.37, 4.6, 34.11], [-12.18, 2.12, 33.38], [-12.56, 6.28, 32.94], [-11.64, 4.37, 32.28], [-10.71, 2.44, 31.71], [-13.73, 5.35, 31.27], [-12.53, 2.85, 30.46], [-11.91, 4.93, 30.07], [-10.44, 1.88, 29.44], [-11.38, 3.82, 28.8], [-13.4, 4.65, 28.42], [-12.2, 2.15, 27.59], [-12.57, 6.32, 27.21], [-11.65, 4.36, 26.6], [-10.74, 2.43, 25.91], [-13.74, 5.37, 25.58], [-12.56, 2.87, 24.72], [-11.92, 4.95, 24.54], [-10.5, 1.99, 23.6], [-13.8, 8.87, 34.36], [-2.82, 9.58, 34.11], [-1.63, 7.1, 33.38], [-12.8, 0.05, 32.94], [-14.04, 9.36, 32.28], [-13.11, 7.43, 31.71], [-3.18, 10.34, 31.27], [-1.98, 7.83, 30.46], [-14.31, 9.91, 30.07], [-12.84, 6.87, 29.44], [-13.77, 8.81, 28.79], [-2.84, 9.64, 28.42], [-1.64, 7.14, 27.59], [-12.82, 0.09, 27.18], [-14.02, 9.36, 26.55], [-13.1, 7.42, 25.9], [-3.2, 10.37, 25.56], [-1.96, 7.81, 24.79], [-14.41, 9.9, 24.43], [-12.79, 6.64, 23.57], [-1.1, 2.64, 34.36], [-3.06, 3.35, 34.11], [-1.87, 0.87, 33.38], [-2.25, 5.03, 32.94], [-1.33, 3.13, 32.28], [-0.4, 1.2, 31.71], [-3.42, 4.11, 31.27], [-2.22, 1.6, 30.46], [-1.6, 3.68, 30.07], [-0.13, 0.64, 29.44], [-1.07, 2.58, 28.8], [-3.08, 3.4, 28.42], [-1.89, 0.91, 27.59], [-2.27, 5.07, 27.21], [-1.33, 3.12, 26.57], [-0.42, 1.21, 25.89], [-3.45, 4.12, 25.57], [-2.26, 1.61, 24.74], [-1.65, 3.75, 24.49], [-0.31, 0.66, 23.57], [-3.49, 7.62, 34.36], [-5.45, 8.34, 34.11], [-4.27, 5.86, 33.38], [-4.65, 10.02, 32.94], [-3.73, 8.11, 32.28], [-2.8, 6.18, 31.71], [-5.82, 9.09, 31.27], [-4.62, 6.58, 30.46], [-4.0, 8.67, 30.07], [-2.53, 5.62, 29.44], [-3.46, 7.56, 28.8], [-5.48, 8.39, 28.42], [-4.28, 5.9, 27.6], [-4.66, 10.05, 27.21], [-3.72, 8.1, 26.58], [-2.81, 6.18, 25.91], [-5.82, 9.11, 25.57], [-4.59, 6.57, 24.71], [-4.01, 8.71, 24.53], [-2.42, 5.57, 23.51], [-3.73, 1.39, 34.36], [-5.69, 2.11, 34.11], [-6.66, 10.84, 33.38], [-4.89, 3.79, 32.94], [-3.97, 1.88, 32.28], [-5.2, 11.16, 31.71], [-6.06, 2.86, 31.27], [-4.86, 0.35, 30.46], [-4.24, 2.44, 30.07], [-4.93, 10.6, 29.44], [-3.71, 1.33, 28.8], [-5.72, 2.16, 28.42], [-6.69, 10.88, 27.59], [-4.9, 3.82, 27.22], [-3.98, 1.88, 26.57], [-5.2, 11.17, 25.92], [-6.09, 2.9, 25.59], [-4.86, 0.37, 24.8], [-4.31, 2.47, 24.47], [-4.86, 10.39, 23.44]], "relaxed_positions_A": [[-8.63, 2.49, 6.6], [-6.47, 1.25, 8.28], [-8.63, 0.0, 10.24], [-8.63, 2.49, 12.16], [-6.47, 1.25, 13.85], [-8.63, 0.0, 16.41], [-8.62, 2.52, 18.0], [-5.75, 0.7, 20.08], [-8.23, 1.06, 22.69], [-10.79, 6.23, 6.6], [-8.63, 4.99, 8.28], [-10.79, 3.74, 10.24], [-10.79, 6.23, 12.16], [-8.63, 4.98, 13.85], [-10.79, 3.74, 16.41], [-10.79, 6.23, 17.95], [-8.58, 4.94, 20.21], [-10.7, 5.37, 22.61], [-12.95, 9.97, 6.6], [-10.78, 8.73, 8.28], [-12.95, 7.48, 10.24], [-12.95, 9.97, 12.16], [-10.79, 8.72, 13.85], [-12.95, 7.48, 16.41], [-12.95, 9.98, 17.91], [-9.17, 9.77, 21.78], [-12.06, 8.3, 21.5], [-4.32, 2.49, 6.6], [-2.15, 1.25, 8.28], [-4.32, 0.0, 10.24], [-4.32, 2.49, 12.16], [-2.16, 1.25, 13.85], [-4.32, 0.0, 16.41], [-4.33, 2.47, 17.94], [-1.26, 0.15, 20.98], [-4.13, 1.35, 22.49], [-6.47, 6.23, 6.6], [-4.31, 4.99, 8.28], [-6.47, 3.74, 10.24], [-6.47, 6.23, 12.16], [-4.32, 4.98, 13.85], [-6.47, 3.74, 16.41], [-6.52, 6.22, 18.0], [-4.28, 5.67, 21.45], [-6.42, 3.5, 21.25], [-8.63, 9.97, 6.6], [-6.47, 8.73, 8.28], [-8.63, 7.48, 10.24], [-8.63, 9.97, 12.16], [-6.47, 8.72, 13.85], [-8.63, 7.48, 16.41], [-8.65, 9.97, 17.87], [-6.02, 9.43, 21.08], [-7.72, 6.86, 22.64], [-12.95, 2.49, 6.6], [-10.78, 1.25, 8.28], [-12.95, 0.0, 10.24], [-12.95, 2.49, 12.16], [-10.79, 1.25, 13.85], [0.0, 0.0, 16.41], [-12.95, 2.5, 17.94], [-12.04, 2.42, 21.54], [-13.23, 10.74, 22.7], [-2.16, 6.23, 6.6], [-12.94, 4.99, 8.28], [-2.16, 3.74, 10.24], [-2.16, 6.23, 12.16], [-12.95, 4.98, 13.85], [-2.16, 3.74, 16.41], [-2.19, 6.26, 17.95], [-13.66, 5.75, 21.21], [-1.78, 3.13, 22.34], [-4.32, 9.97, 6.6], [-2.15, 8.73, 8.28], [-4.32, 7.48, 10.24], [-4.32, 9.97, 12.16], [-2.16, 8.72, 13.85], [-4.32, 7.48, 16.41], [-4.28, 9.91, 17.94], [-1.93, 8.98, 20.05], [-3.25, 8.17, 22.47], [-6.12, 6.39, 34.41], [-8.08, 7.11, 34.16], [-6.89, 4.63, 33.44], [-7.27, 8.79, 32.99], [-6.36, 6.88, 32.33], [-5.43, 4.95, 31.76], [-8.45, 7.86, 31.32], [-7.24, 5.36, 30.51], [-6.62, 7.44, 30.12], [-5.16, 4.39, 29.49], [-6.09, 6.33, 28.85], [-8.11, 7.17, 28.46], [-6.91, 4.67, 27.66], [-7.3, 8.82, 27.23], [-6.33, 6.87, 26.64], [-5.4, 4.96, 25.99], [-8.44, 7.88, 25.55], [-7.2, 5.36, 24.9], [-6.57, 7.47, 24.53], [-5.22, 4.33, 23.66], [-6.36, 0.16, 34.41], [-8.32, 0.88, 34.16], [-9.29, 9.62, 33.44], [-7.51, 2.56, 32.99], [-6.6, 0.65, 32.33], [-7.82, 9.94, 31.76], [-8.69, 1.64, 31.32], [-9.64, 10.34, 30.51], [-6.86, 1.21, 30.12], [-7.56, 9.38, 29.49], [-6.34, 0.1, 28.84], [-8.35, 0.93, 28.46], [-9.31, 9.66, 27.6], [-7.54, 2.59, 27.26], [-6.61, 0.64, 26.59], [-7.83, 9.93, 25.93], [-8.69, 1.65, 25.58], [-9.61, 10.36, 24.67], [-6.79, 1.33, 24.45], [-7.24, 9.38, 23.62], [-8.76, 5.15, 34.41], [-10.72, 5.87, 34.16], [-9.53, 3.39, 33.44], [-9.91, 7.54, 32.99], [-8.99, 5.64, 32.33], [-8.06, 3.71, 31.76], [-11.09, 6.62, 31.32], [-9.88, 4.11, 30.51], [-9.26, 6.19, 30.12], [-7.8, 3.15, 29.49], [-8.73, 5.09, 28.85], [-10.74, 5.92, 28.46], [-9.55, 3.42, 27.65], [-9.92, 7.58, 27.21], [-8.99, 5.63, 26.61], [-8.06, 3.7, 26.0], [-11.07, 6.63, 25.57], [-9.88, 4.08, 24.88], [-9.22, 6.15, 24.39], [-7.76, 3.42, 23.67], [-11.16, 10.13, 34.41], [-13.12, 10.85, 34.16], [-11.93, 8.37, 33.44], [-10.15, 1.32, 32.99], [-11.39, 10.62, 32.33], [-10.46, 8.69, 31.76], [-11.32, 0.39, 31.32], [-12.28, 9.09, 30.51], [-11.66, 11.18, 30.12], [-10.19, 8.13, 29.49], [-11.13, 10.06, 28.83], [-13.14, 10.9, 28.46], [-11.94, 8.41, 27.59], [-10.17, 1.33, 27.22], [-11.39, 10.61, 26.57], [-10.45, 8.71, 25.88], [-11.35, 0.39, 25.56], [-12.28, 9.06, 24.7], [-11.67, 11.19, 24.43], [-10.15, 8.04, 23.61], [-11.4, 3.9, 34.41], [-13.36, 4.62, 34.16], [-12.17, 2.14, 33.44], [-12.55, 6.3, 32.99], [-11.63, 4.39, 32.33], [-10.7, 2.46, 31.76], [-13.72, 5.37, 31.32], [-12.52, 2.87, 30.51], [-11.9, 4.95, 30.12], [-10.43, 1.9, 29.49], [-11.37, 3.84, 28.85], [-13.38, 4.67, 28.46], [-12.19, 2.17, 27.63], [-12.55, 6.33, 27.23], [-11.63, 4.37, 26.62], [-10.72, 2.44, 25.97], [-13.72, 5.37, 25.59], [-12.54, 2.84, 24.78], [-11.93, 4.94, 24.52], [-10.49, 2.05, 23.69], [-13.79, 8.89, 34.41], [-2.81, 9.6, 34.16], [-1.62, 7.12, 33.44], [-12.79, 0.07, 32.99], [-14.03, 9.37, 32.33], [-13.1, 7.44, 31.76], [-3.17, 10.36, 31.32], [-1.97, 7.85, 30.51], [-14.3, 9.93, 30.12], [-12.83, 6.89, 29.49], [-13.76, 8.82, 28.84], [-2.83, 9.66, 28.46], [-1.63, 7.16, 27.63], [-12.8, 0.1, 27.23], [-14.01, 9.36, 26.58], [-13.08, 7.43, 25.93], [-3.19, 10.39, 25.61], [-1.94, 7.8, 24.81], [-14.41, 9.9, 24.43], [-12.87, 6.73, 23.63], [-1.09, 2.66, 34.41], [-3.05, 3.37, 34.16], [-1.86, 0.89, 33.44], [-2.24, 5.05, 32.99], [-1.32, 3.15, 32.33], [-0.39, 1.22, 31.76], [-3.41, 4.13, 31.32], [-2.21, 1.62, 30.51], [-1.59, 3.7, 30.12], [-0.12, 0.66, 29.49], [-1.06, 2.59, 28.84], [-3.07, 3.42, 28.47], [-1.88, 0.94, 27.64], [-2.26, 5.08, 27.24], [-1.32, 3.13, 26.6], [-0.4, 1.22, 25.94], [-3.44, 4.14, 25.62], [-2.24, 1.6, 24.8], [-1.68, 3.75, 24.5], [-0.32, 0.66, 23.62], [-3.48, 7.64, 34.41], [-5.44, 8.36, 34.16], [-4.26, 5.88, 33.44], [-4.64, 10.04, 32.99], [-3.72, 8.13, 32.33], [-2.79, 6.2, 31.76], [-5.81, 9.11, 31.32], [-4.61, 6.6, 30.51], [-3.99, 8.69, 30.12], [-2.52, 5.64, 29.49], [-3.45, 7.58, 28.84], [-5.47, 8.41, 28.46], [-4.26, 5.92, 27.65], [-4.65, 10.07, 27.25], [-3.71, 8.11, 26.6], [-2.79, 6.18, 25.94], [-5.81, 9.13, 25.61], [-4.59, 6.57, 24.77], [-4.01, 8.76, 24.52], [-2.4, 5.61, 23.51], [-3.72, 1.41, 34.41], [-5.68, 2.13, 34.16], [-6.65, 10.86, 33.44], [-4.88, 3.81, 32.99], [-3.96, 1.9, 32.33], [-5.19, 11.18, 31.76], [-6.05, 2.88, 31.32], [-4.84, 0.37, 30.51], [-4.23, 2.46, 30.12], [-4.92, 10.62, 29.49], [-3.7, 1.35, 28.85], [-5.71, 2.18, 28.47], [-6.68, 10.9, 27.64], [-4.88, 3.84, 27.27], [-3.96, 1.89, 26.62], [-5.18, 11.18, 25.98], [-6.07, 2.91, 25.65], [-4.82, 0.35, 24.84], [-4.31, 2.51, 24.49], [-4.84, 10.46, 23.39]], "largest_force_eV_per_A": 0.064}, "notes_on_the_results": {"warnings": ["Sb₂Te has few states at its Fermi level, which its faces, strain or doping can therefore move, and it's calculated without spin–orbit coupling. On this k-mesh its slab shows a gap of 0.19 eV, within which that level is unsure, and the standard errors allow half of it.", "The joined cell has rearranged, moving an atom of Sb in Sb₂Te by 2.5 Å, and another search could end elsewhere."]}, "run_times": ["structure search with the learned potential PET-MAD and D3 (261 atoms): 1,268 s on 16 vCPUs (AMD EPYC).", "r²SCAN+rVV10 relaxation of a slab in our DFT code, 7 runs (81 to 261 atoms): 59 to 2,850 s each on 16 vCPUs (AMD EPYC, Intel Xeon).", "r²SCAN+rVV10 single point of a slab in our DFT code, 5 runs (180 to 261 atoms): 207 to 1,543 s each on 60 vCPUs (Intel Xeon).", "r²SCAN+rVV10 single point of a slab in our DFT code, 2 runs (81 atoms): 51 to 187 s each on 16 vCPUs (AMD EPYC)."]}